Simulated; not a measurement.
{"formula": "Sc3CuAu2In3", "space_group": "P-62m", "property": "plasma frequency and Fermi velocity", "method": {"name": "r²SCAN", "program": "The DFT code and BoltzTraP2 26.3.1", "known_error": "In our tests on 28 metals, its plasma frequencies missed the measured ones by 13% in the median and were mostly too high, most of all in the magnets Fe and FeSn, at 1.7 and 2.6 times the measured."}, "notes": ["BoltzTraP2 interpolated the bands from 120 irreducible k-points. The sums over the Fermi surface are at 300 K, without spin–orbit coupling. The plasma frequency is Drude's, unscreened. All electrons are taken to have one mean free path λ, which isn't calculated. Correlations that make electrons heavier are left out."], "caution": "Some of these results are doubtful; see the notes after them.", "structure": {"cell": {"a": 7.567, "c": 3.552}, "sites": [["Sc", "3f", 0.3967, 0, 0], ["Cu", "1a", 0, 0, 0], ["Au", "2d", "1/3", "2/3", 0.5], ["In", "3g", 0.7403, 0, 0.5]], "relaxed_in": "r²SCAN", "starting_structure": "a calculated one from the Open Quantum Materials Database"}, "values": {"plasma_frequency_eV": 3.16, "rms_fermi_velocity_1e5_m_per_s": 5.96, "resistivity_times_mean_free_path_1e-16_ohm_m2": 30.1, "lowest_plasma_frequency_eV": 1.12, "highest_plasma_frequency_eV": 5.24, "resistivity_times_mean_free_path_along_best_axis_1e-16_ohm_m2": 11.1, "resistivity_times_mean_free_path_along_worst_axis_1e-16_ohm_m2": 199}, "ground_state": {"method": "r²SCAN", "program": "dft", "energy_above_hull_meV_per_atom": 0, "magnetic_order": "none"}, "notes_on_the_results": {"notes": ["The plasma frequency is 1.12 eV in the ab plane and 5.24 along c, with a root mean square of 3.16. On their own k-mesh, these sums have 0.21 states per eV and atom at the Fermi level.", "The resistivity times λ is 199 × 10⁻¹⁶ Ω m² in the ab plane and 11.1 along c, with a harmonic mean of 30.1.", "Its free electrons move almost only along one direction. Such a metal often opens a gap by a Peierls distortion, which needs a larger cell or less symmetry than the relaxation allows."]}, "run_times": {"this_property": ["r²SCAN single point with band energies, 2 runs (9 atoms, 297 k-points): 27 s (bands at 49 k-points) and 30 s (bands at 120 k-points) on 4 vCPUs (AMD EPYC).", "r²SCAN single point with band energies (9 atoms, 297 k-points, bands at 320 k-points): 23 s on 16 vCPUs (AMD EPYC).", "BoltzTraP2, band interpolation and Boltzmann transport, 2 runs (9 atoms, 7 bands): 5 s (120 irreducible k-points) and 6 s (49 irreducible k-points) on 4 vCPUs (AMD EPYC).", "Together these used 11 vCPU-minutes."]}}